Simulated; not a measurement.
{"formula": "VGaAl2", "space_group": "I4/mmm", "property": "Bader charges", "method": {"name": "r²SCAN, with Bader's analysis of the density", "program": "our DFT code", "known_error": "In our tests on over 100 crystals, our DFT code's and VASP's mean charges of an element differed by 0.01 e in the median, and by about 0.3 e at most, in perchlorates, where our DFT code's match a calculation with all the electrons."}, "notes": ["A Bader charge is not an oxidation state: in a salt it's usually smaller, and in an alloy it also counts how the atoms share the space.", "Our own script averages the atoms' charges, and gives any maximum of the density on a bond between two like atoms of a non-metal or metalloid to those atoms.", "Electrons between the atoms, as in an electride, count as an atom's unless the density has a maximum there."], "structure": {"cell": {"a": 3.726, "c": 8.302}, "sites": [["V", "2a", 0, 0, 0], ["Ga", "2b", 0, 0, 0.5], ["Al", "4d", 0, 0.5, 0.25]], "relaxed_in": "r²SCAN", "starting_structure": "a calculated one from the Alexandria database"}, "values": {"mean_charges_e": {"V": 0.3, "Ga": -0.82, "Al": 0.26}, "mean_basin_volumes_Å3": {"V": 13.4, "Ga": 17.6, "Al": 13.3}}, "ground_state": {"method": "r²SCAN", "program": "our DFT code", "energy_above_hull_meV_per_atom": 2, "magnetic_order": "none"}, "run_times": {"this_property": ["Our DFT code, r²SCAN single point with Bader charges (4 atoms, 3,888 k-points): 17 s on 4 vCPUs (AMD EPYC)."]}}